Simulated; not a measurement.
{"formula": "MgMnSc2O6", "space_group": "R-3", "property": "relaxed structure and formation energy", "method": {"name": "r²SCAN+U (U = 1.7 eV on Mn)", "program": "dft", "known_error": "On oxides and halides with a U in our tests, it missed measured formation enthalpies by 0.03 eV per atom and volumes by 1% on average. Its competing phases and elements may have used any of our builds. Put on one zero, their energies agreed within 0.13 meV per atom in nine of ten, but about one magnetic run in fifty ended in another state."}, "notes": ["A learned potential took the relaxation's first steps, and DFT finished it. No distortion of lower symmetry was looked for, except any that an order of spins or orbitals brings, so the crystal may be unstable against one.", "The hull is built from a list of measured and predicted phases of these elements, in the same method. Most of those were relaxed by a learned potential and then loosely by DFT, which in a few left the potential's cell as it was.", "The energies of the metals with a U, and of O₂, F₂ and Cl₂, each have a shift that is fitted to measured formation enthalpies.", "Our list of phases has no other structure of this formula, so none was compared.", "In our tests on oxides, the gap in r²SCAN with a U missed measured ones by 0.5 eV on average, and was about as often too wide as too narrow.", "r²SCAN+U can choose the wrong magnetic order, or give one to a crystal that really has none."], "values": {"formation_energy_eV_per_atom": -3.076, "energy_above_hull_meV_per_atom": 92, "band_gap_eV": 2.92, "gap_is_direct": false, "least_direct_gap_eV": 3.0, "density_g_per_cm3": 4.17, "volume_Å3_per_atom": 10.56, "magnetic_order": "ferromagnetic", "kind_of_order_is_decided_in_this_method": true, "net_moment_μB_per_formula_unit": 3.0, "dimensions_of_bonding": 3, "is_polar": false, "nearest_neighbours_Å": {"Mn–O": 1.9, "Sc–O": 2.05, "Mg–O": 2.07}, "neighbours": {"Mg": "6 O at 2.07 Å [MgO₆ octahedron, angles 83 to 97°]", "Mn": "6 O at 1.90 Å [MnO₆ octahedron, angles 87 to 93°]", "Sc": "6 O (3 at 2.05 and 3 at 2.25 Å)", "O": "1 Mn at 1.90 Å, 2 Sc at 2.05 and 2.25 Å and 1 Mg at 2.07 Å"}, "shortest_distances_of_other_pairs_Å": {"Mn–Sc": 2.83, "Mg–Sc": 3.11, "Sc–Sc": 3.29, "Mg–Mn": 3.75}, "lowest_mixture_of_other_formulas": [{"formula": "Sc2O3", "space_group": "Ia-3", "share_of_atoms": 0.5, "formation_energy_eV_per_atom": -3.946, "structure_is_from": "the Materials Project"}, {"formula": "MgMnO3", "space_group": "R-3", "share_of_atoms": 0.5, "formation_energy_eV_per_atom": -2.39, "structure_is_from": "the Materials Project"}], "energy_above_that_mixture_meV_per_atom": 92}, "structure": {"cell": {"a": 5.269, "c": 13.18}, "sites": [["Mg", "3a", 0, 0, 0], ["Mn", "3b", 0, 0, 0.5], ["Sc", "6c", 0, 0, 0.2855], ["O", "18f", 0.0295, 0.2997, 0.5878]], "relaxed_in": "r²SCAN+U (U = 1.7 eV on Mn)", "before_relaxation": {"source": "a calculated one from the Alexandria database", "space_group": "R-3", "cell": {"a": 5.33, "c": 13.42}, "sites": [["Mg", "3a", 0, 0, 0], ["Mn", "3b", 0, 0, 0.5], ["Sc", "6c", 0, 0, 0.2874], ["O", "18f", 0.0268, 0.2995, 0.5884]]}}, "notes_on_the_results": {"notes": ["Through its 6 O, Mg shares edges with 6 Sc, and corners with 6 Mn. Through its 6 O, Mn shares faces with 2 Sc, and corners with 6 Mg and 6 Sc. Through its 6 O, Sc shares a face with 1 Mn, edges with 3 Mg and 3 Sc, and corners with 3 Mn.", "The formation energy is relative to hcp Mg, Mn's fitted energy, hcp Sc (ferromagnetic in r²SCAN, unlike the real metal; the moments lower that metal by about 40 meV per Sc atom) and O₂'s fitted energy.", "Occupations of the d shells' natural orbitals, out of 1 for each spin, with U = 1.7 eV on Mn: Mn, majority 0.99 × 3, 0.48 × 2 and minority 0.33 × 2, 0.14, 0.11 × 2.", "The band gap is indirect, from Γ to the zone-boundary point k = (0, 0.5, 1). Both edges of the gap belong to the majority spin. The least direct gap within one spin lies at the zone-boundary point k = (0, 0.5, 1). Here k is in the reciprocal axes of the conventional cell."]}, "run_times": {"relaxation_and_ground_state": ["The learned potential PET-OMat, first guess at the structure, which DFT may not use (10 atoms): 13 s on 4 vCPUs (AMD EPYC).", "r²SCAN+U single point, 6 runs (spin-polarised): from 7 s (10 atoms, 108 k-points, light settings) to 17 s (10 atoms, 7×7×7 k-mesh) on 4 vCPUs (AMD EPYC), summing to 63 s.", "r²SCAN+U single point, 6 runs (spin-polarised): from 9 s (20 atoms, 54 k-points, light settings) to 53 s (40 atoms, 128 k-points) on 16 vCPUs (AMD EPYC), summing to 2.1 min.", "r²SCAN+U relaxation (10 atoms, 98 k-points, spin-polarised, 6 steps): 9 s on 16 vCPUs (AMD EPYC).", "r²SCAN+U single point (10 atoms, 98 k-points, light settings): 6 s on 4 vCPUs (AMD EPYC).", "r²SCAN+U single point with band energies, 2 runs (10 atoms, 8×8×8 k-mesh, spin-polarised): 9 s (bands at 14 k-points) and 14 s (bands at 90 k-points) on 16 vCPUs (AMD EPYC).", "Together these used 48 vCPU-minutes."]}}